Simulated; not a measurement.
{"formula": "MgGa2Se2S2", "space_group": "R-3m", "property": "relaxed structure and formation energy", "method": {"name": "r²SCAN+rVV10", "program": "dft", "known_error": "On layered crystals in our tests, it missed measured formation enthalpies by 0.08 eV per atom and volumes by 1.9% on average. Its competing phases and elements may have used any of our builds. Put on one zero, their energies agreed within 0.13 meV per atom in nine of ten, but about one magnetic run in fifty ended in another state."}, "notes": ["The hull is built from a list of measured and predicted phases of these elements, in the same method. Most of those were relaxed by a learned potential and then loosely by DFT, which in a few left the potential's cell as it was.", "The formation energy is relative to hcp Mg, α-Ga, trigonal Se and orthorhombic S₈.", "Our list of phases has no other structure of this formula, so none was compared.", "The gap in r²SCAN+rVV10 is typically 20 to 30% too narrow, by our tests."], "structure": {"cell": {"a": 3.806, "c": 37.604}, "sites": [["Mg", "3a", 0, 0, 0], ["Ga", "6c", 0, 0, 0.2401], ["Se", "6c", 0, 0, 0.1227], ["S", "6c", 0, 0, 0.2982]], "relaxed_in": "r²SCAN+rVV10", "before_relaxation": {"source": "a calculated one, made by putting other elements into a structure from the Materials Project or the Crystallography Open Database and relaxing it with the learned potential PET-OMat", "space_group": "R-3m", "cell": {"a": 3.865, "c": 40.113}, "sites": [["Mg", "3a", 0, 0, 0], ["Ga", "6c", 0, 0, 0.2456], ["Se", "6c", 0, 0, 0.1159], ["S", "6c", 0, 0, 0.3007]]}}, "values": {"formation_energy_eV_per_atom": -1.04, "energy_above_hull_meV_per_atom": 0, "cohesive_energy_eV_per_atom": 3.82, "band_gap_eV": 1.82, "gap_is_direct": true, "least_direct_gap_eV": 1.82, "density_g_per_cm3": 4.07, "volume_Å3_per_atom": 22.47, "magnetic_order": "none", "dimensions_of_bonding": 2, "is_polar": false, "nearest_neighbours_Å": {"Ga–S": 2.18, "Ga–Se": 2.46, "Mg–S": 2.56}, "neighbours": {"Mg": "6 S at 2.56 Å [MgS₆ octahedron, angles 84 to 96°]", "Ga": "1 S at 2.18 Å and 3 Se at 2.46 Å [GaSSe₃ tetrahedron, angles 101 to 117°]", "Se": "3 Ga at 2.46 Å", "S": "1 Ga at 2.18 Å and 3 Mg at 2.56 Å"}, "shortest_distances_of_other_pairs_Å": {"Mg–Mg": 3.81, "Ga–Ga": 3.81}, "lowest_mixture_of_other_formulas": [{"formula": "Mg3Ga4Se4S5", "space_group": "P-3m1", "share_of_atoms": 0.653, "formation_energy_eV_per_atom": -1.119, "structure_is_from": "our own calculations"}, {"formula": "Ga2Se3", "space_group": "Cc", "share_of_atoms": 0.204, "formation_energy_eV_per_atom": -0.694, "structure_is_from": "the Materials Project"}, {"formula": "MgGa2S4", "space_group": "C2/c", "share_of_atoms": 0.143, "formation_energy_eV_per_atom": -1.089, "structure_is_from": "the Materials Project"}], "energy_above_that_mixture_meV_per_atom": -12}, "notes_on_the_results": {"notes": ["DFT reaches this structure both by itself and after a learned potential has taken the relaxation's first steps. No distortion of lower symmetry was looked for, except any that an order of spins or orbitals brings, so the crystal may be unstable against one.", "Through its 6 S, Mg shares edges with 6 Mg, and corners with 6 Ga. Through its 3 Se and 1 S, Ga shares corners with 3 Mg and 6 Ga (Ga–Se–Ga 101°).", "The strongest bonds, judged by their lengths, form layers, and the shortest contact between those is Se–Se at 3.97 Å.", "No moments survive from a start with parallel spins.", "The band gap is direct, at Γ."]}, "run_times": {"relaxation_and_ground_state": ["The learned potential PET-MAD, first guess at the structure, which DFT may not use (7 atoms): 9 s on 4 vCPUs (Intel Xeon).", "r²SCAN+rVV10 single point, 2 runs (7 atoms, spin-polarised): 7 s (64 k-points) and 9 s (100 k-points) on 4 vCPUs (AMD EPYC).", "r²SCAN+rVV10 relaxation, 3 runs (7 atoms): from 5 s (49 k-points, 2 steps) to 13 s (100 k-points, 7 steps) on 4 vCPUs (AMD EPYC), summing to 29 s.", "r²SCAN+rVV10 relaxation (7 atoms, 256 k-points, 2 steps): 5 s on 16 vCPUs (AMD EPYC).", "r²SCAN+rVV10 single point with band energies, 2 runs (7 atoms, 100 k-points): 4 s (bands at 3 k-points) and 8 s (bands at 59 k-points) on 4 vCPUs (AMD EPYC).", "Together these used 5.7 vCPU-minutes."]}}